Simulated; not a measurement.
{"formula": "FeF4", "space_group": "P2_12_12_1", "property": "band gap and magnetic moments under pressure", "method": {"name": "r²SCAN+U (U = 2.5 eV on Fe), from cells of slightly less and more volume with the shape and atoms relaxed, at 0 K", "program": "dft", "known_error": "In our tests of r²SCAN on nine mostly stiff crystals without moments, the gap's dE/d ln V was on average 1.0 eV from the measured one and its dE/dP 7 meV per GPa, though a soft crystal's error per GPa can be many times that, and those tests say nothing of a magnet's slopes."}, "notes": ["The remaining notes are on the crystal's structure and ground state.", "In our tests on five chlorides and bromides, the gap in r²SCAN with a U was up to 1.5 eV too narrow. We have tested no fluoride, whose gap may be several eV too narrow.", "r²SCAN+U can choose the wrong magnetic order, or give one to a crystal that really has none."], "caution": "The crystal's structure or ground state is in some doubt; see the notes after the results.", "structure": {"cell": {"a": 5.037, "b": 5.341, "c": 9.136}, "sites": [["Fe", "4a", 0.1577, 0.1281, 0.1305], ["F", "4a", 0.0672, 0.8835, 0.7406], ["F", "4a", 0.049, 0.4129, 0.2239], ["F", "4a", 0.1411, 0.6551, 0.4829], ["F", "4a", 0.2504, 0.1363, 0.5371]], "relaxed_in": "r²SCAN+U (U = 2.5 eV on Fe)", "starting_structure": "a calculated one from the Open Quantum Materials Database"}, "values": {"gap_slope_with_pressure_meV_per_GPa": -77.4, "gap_slope_with_log_volume_eV": 2.21, "least_direct_gap_slope_with_log_volume_eV": 2.38, "log_moment_slope_with_log_volume": 0.02, "hydrostatic_bulk_modulus_GPa": 28.6}, "ground_state": {"method": "r²SCAN+U", "program": "dft", "energy_above_hull_meV_per_atom": 39, "band_gap_eV": 1.68, "magnetic_order": "ferromagnetic"}, "notes_on_the_results": {"notes": ["With 2% less and more volume (steps of 0.02 in ln V), and the shape and atoms relaxed, in the same magnetic order, the pressure changes by +0.60 and −0.55 GPa, which is a bulk modulus of 28.6 GPa. Each 1% of volume changes a by 0.62%, b by 0.08% and c by 0.30%.", "The r²SCAN+U gap changes by −41 meV when squeezed and by +47 meV when stretched, so dE/d ln V is 2.21 eV and dE/dP is −77.4 meV per GPa.", "The least direct gap changes by −45 meV when squeezed and by +50 meV when stretched, so its dE/d ln V is 2.38 eV and its dE/dP is −83.1 meV per GPa.", "The integral of the spin density's size, which is 0.84 μB per atom, changes by −0.05% when squeezed and by +0.04% when stretched, so d ln m/d ln V is 0.02. The net moment doesn't change.", "The remaining notes are on the crystal's structure and ground state.", "The crystal's relaxation moved far from the starting structure.", "Another structure of this formula, one built by analogy with a form of RuF₄, in space group P2_1/c, lies 9 meV per atom below the crystal."]}, "run_times": {"this_property": ["r²SCAN+U relaxation in a fixed cell, 8 runs (20 atoms, 150 k-points, spin-polarised): from 44 s (2 steps) to 2.2 min (6 steps) on 16 vCPUs (Intel Xeon), summing to 11 min.", "r²SCAN+U single point with band energies, 3 runs (20 atoms, 150 k-points, bands at 38 k-points, spin-polarised): 30 to 61 s each on 16 vCPUs (Intel Xeon), summing to 2.2 min.", "Together these used 3.5 vCPU-hours."]}}